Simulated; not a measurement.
{"material": "amorphous SiO₂/largely crystalline HfO₂ with an oxide layer of 75% W and 25% Pb", "family": "dipole layers between amorphous silica and largely crystalline hafnia", "design": {"dopant": "Pb", "codopant": "W", "share": 75}, "added_cations_1e14_per_cm2": {"Pb": 1.81, "W": 5.44}, "method": "Learned potentials made this structure. NEP89 quenched the two films, and PET-MAD relaxed them, and then, with every mass set to 25 u, melted the middle of the stack at 5000 K, held it at 3200 K for 4.5 ps, cooled it to 1400 K in 9 ps and then to 100 K, and relaxed it. r²SCAN at 500 eV (PAW, Γ point, dipole correction) then relaxed it for up to 12 steps, towards 0.12 eV/Å. Atoms tagged 0 stayed where the potentials put them, and those tagged 2 moved as one body. The undoped stacks' and crystalline oxides' values were calculated beforehand in the DFT code, with the same PAW files. A threshold shift is the vacuum step of a blank, which is the same stack with a layer of HfO₂, less this stack's.", "check_against_measurements": "This method missed its check: for six elements, differences between mean shifts were 0.32 V off, where 0.25 was allowed and predicting no change gives 0.44. That supports a large change's direction, and not its size. The other quantities are unchecked. No measured shift was compared for Pb. No measured shift was compared for W.", "limits": "There is no silicon channel, gate metal or fixed charge, and the layer was put at the interface by hand. The potentials have no explicit long-range electrostatics. PET-MAD's energies favour large dipoles more than r²SCAN's do, so it probably exaggerates differences between layers. The slab's free faces can set its gap. The melt's height is fixed by an assumed volume for each oxide, which the added thickness mostly repeats.", "note": "This is one small glass. Its step scatters from glass to glass by 0.6 to 1.2 V, depending on the layer, so only the mean of many is a prediction. A state's shares are as the DFT code divides it among the atoms, and another division would give other shares.", "zero_of_the_shifts": "The blank only adds HfO₂ to HfO₂, which should shift nothing, yet its vacuum step lies 0.26 ± 0.05 V from that of the stack with no layer, for an unknown cause. So the zero of these shifts is unsure by about that much, and those from the blank were mostly more negative than the measured ones.", "threshold_shift_of_all_cells_V": {"mean": -0.523, "standard_error": 0.065, "cells": 128, "mean_from_the_stack_with_no_layer": -0.258}, "r2SCAN": {"vacuum_step_hafnia_less_silica_eV": -1.169, "slab_gap_eV": 3.154, "highest_filled_state_shares": {"O": 0.94, "Si": 0.0, "Hf": 0.06, "W": 0.0, "Pb": 0.0}, "lowest_empty_state_shares": {"O": 0.39, "Si": 0.01, "Hf": 0.05, "W": 0.54, "Pb": 0.02}, "threshold_shift_V": -0.061, "largest_force_left_eV_per_angstrom": 0.176, "dopants": {"Pb": {"effective_coordination_number": 5.6, "oxygen_bond_angstrom": 2.495, "share_of_its_oxygens_on_Si": 0.0, "share_of_its_oxygens_on_Hf": 0.5}, "W": {"effective_coordination_number": 4.55, "oxygen_bond_angstrom": 1.834, "share_of_its_oxygens_on_Si": 0.07, "share_of_its_oxygens_on_Hf": 0.68}}, "Si_O_Si_bridges": 46, "oxygens_on_one_Si": 4, "O_O_bonds": 0}, "structure_from_the_learned_potentials": {"cell_angstrom": [10.5, 10.5, 31.0], "elements": "O Si O O Si Si O O O O O Si O Si O Si O O Si O O O O Si Si O Si O Si O Si O O O Si Si O O Si O O O Si O Si O Si Si Si O O O Si Si O O O Si O O O O O O O Si O O O O O O O O O Hf Hf O O O O O O O O Hf O O O O O O O Hf O O O O O O Hf Hf O O O O Hf O Hf Hf O O O Hf Hf O O O O Hf O O O Hf O Hf O O O Hf Hf Hf O Hf O Hf O Hf Hf Hf Hf O O Hf O O O O O W O W W O Pb O W W O O W O O O O O Pb O O O O O", "tags": "1000001100100110001011011011110010101011100100010011000011100010000010102122111222221221122212122111122111111221111212211121222222222211112211111111111111111111111111111111", "positions_angstrom": [[8.532, 9.34, 9.879], [5.124, 1.172, 6.502], [5.323, 3.706, 8.84], [8.865, 1.651, 6.205], [7.66, 2.62, 6.724], [10.136, 1.412, 7.175], [7.502, 4.156, 14.623], [3.736, 0.354, 10.819], [8.237, 4.099, 6.472], [4.528, 6.225, 8.846], [0.019, 8.629, 12.45], [8.641, 9.618, 8.332], [7.549, 8.554, 5.481], [3.437, 0.937, 12.332], [3.143, 2.513, 12.134], [0.167, 6.698, 8.866], [8.772, 8.165, 7.63], [3.753, 8.69, 9.307], [2.904, 9.988, 9.707], [9.89, 0.076, 8.054], [9.66, 4.011, 10.693], [4.635, 0.755, 13.429], [0.75, 8.021, 8.07], [9.67, 7.367, 11.828], [1.498, 9.249, 12.171], [2.434, 0.303, 8.366], [7.377, 8.874, 10.902], [8.093, 7.766, 11.844], [2.219, 3.398, 11.144], [3.177, 4.237, 10.142], [5.025, 7.752, 8.891], [9.002, 6.321, 5.662], [6.238, 1.698, 10.481], [10.246, 2.674, 8.204], [8.17, 2.894, 13.839], [6.013, 2.256, 9.037], [7.477, 2.481, 12.424], [3.163, 4.462, 7.443], [10.094, 2.64, 9.885], [1.326, 4.38, 12.089], [7.237, 10.287, 11.752], [3.552, 1.296, 6.122], [1.809, 5.321, 7.141], [2.022, 0.173, 12.785], [9.44, 5.14, 6.69], [1.423, 5.681, 8.694], [2.34, 0.419, 6.756], [10.206, 4.433, 12.203], [8.935, 7.883, 6.022], [7.305, 10.165, 7.608], [1.663, 9.35, 10.571], [9.658, 3.41, 13.359], [4.047, 4.688, 8.835], [1.264, 8.144, 6.521], [5.156, 1.198, 8.14], [0.493, 4.634, 6.42], [6.151, 8.177, 10.065], [7.589, 1.34, 11.297], [9.012, 1.525, 10.476], [9.471, 5.82, 8.168], [0.996, 1.225, 6.351], [10.416, 8.448, 5.617], [9.796, 5.953, 12.61], [2.024, 6.709, 6.274], [6.22, 2.295, 6.012], [6.49, 9.203, 6.56], [7.465, 2.416, 8.328], [5.609, 8.139, 7.415], [10.264, 7.087, 10.351], [2.268, 9.375, 6.234], [1.148, 2.404, 10.374], [5.518, 10.246, 5.825], [4.349, 5.0, 25.469], [3.04, 8.376, 17.775], [6.833, 10.249, 23.702], [8.308, 3.249, 25.089], [6.651, 4.773, 20.06], [2.514, 3.299, 19.912], [3.303, 1.254, 21.015], [1.583, 3.246, 23.703], [4.351, 8.498, 25.466], [6.83, 3.25, 23.706], [9.556, 3.258, 23.501], [4.351, 1.499, 25.466], [2.471, 8.213, 13.07], [5.718, 5.0, 23.996], [4.308, 10.251, 23.509], [8.664, 7.61, 16.134], [5.075, 8.427, 21.673], [1.583, 6.746, 23.705], [1.909, 1.494, 25.516], [9.603, 1.501, 25.455], [8.348, 1.491, 21.602], [0.47, 4.996, 23.988], [0.48, 1.717, 21.778], [7.163, 8.5, 25.517], [1.908, 4.994, 25.518], [5.465, 5.085, 21.809], [0.585, 8.335, 18.267], [5.572, 1.673, 21.954], [1.411, 5.034, 20.236], [0.473, 8.495, 23.986], [4.305, 6.751, 23.511], [5.228, 3.469, 19.738], [0.151, 5.002, 21.906], [10.325, 6.516, 19.85], [5.944, 0.881, 14.949], [9.605, 9.605, 19.834], [6.484, 8.262, 19.643], [0.473, 1.495, 23.985], [7.164, 1.498, 25.516], [4.642, 9.795, 19.271], [6.756, 10.132, 20.507], [8.6, 10.056, 21.492], [4.103, 3.186, 21.282], [1.909, 8.497, 25.517], [5.551, 7.677, 17.572], [6.832, 6.749, 23.707], [1.586, 10.247, 23.7], [9.036, 6.583, 21.408], [2.103, 5.662, 18.378], [8.051, 4.824, 21.604], [9.602, 5.002, 25.462], [9.326, 3.16, 21.448], [9.603, 8.498, 25.457], [8.309, 6.747, 25.09], [4.303, 3.254, 23.511], [9.556, 6.75, 23.501], [7.161, 4.999, 25.519], [3.054, 3.245, 25.095], [8.31, 10.248, 25.087], [5.72, 1.498, 23.995], [9.559, 10.25, 23.501], [3.056, 10.245, 25.092], [10.46, 8.364, 21.817], [3.804, 6.456, 17.774], [2.909, 4.963, 21.627], [4.02, 6.633, 21.458], [3.055, 6.745, 25.095], [5.721, 8.5, 23.994], [4.84, 10.481, 21.293], [7.84, 1.524, 14.663], [7.58, 6.548, 19.652], [1.48, 1.609, 20.05], [2.607, 0.796, 18.146], [7.478, 8.942, 17.946], [1.726, 9.95, 20.238], [8.098, 3.33, 19.612], [8.105, 1.549, 17.462], [3.742, 10.058, 17.7], [3.426, 6.899, 15.615], [2.444, 8.197, 14.941], [6.211, 4.458, 16.05], [2.918, 9.754, 15.655], [9.52, 9.963, 17.388], [7.779, 8.161, 21.53], [0.784, 8.47, 20.056], [6.944, 7.974, 16.3], [4.885, 6.481, 19.616], [5.05, 0.306, 16.694], [9.208, 2.658, 18.254], [7.091, 4.455, 17.545], [0.064, 3.454, 19.79], [6.571, 9.314, 15.169], [4.581, 4.912, 16.745], [9.777, 3.776, 17.042], [10.408, 6.248, 17.276], [6.403, 6.348, 15.525], [5.606, 2.767, 15.629], [10.492, 1.337, 18.544], [2.22, 7.298, 20.596], [0.823, 7.842, 15.421]]}, "structure_after_r2SCAN": {"cell_angstrom": [10.5, 10.5, 31.0], "elements": "O Si O O Si Si O O O O O Si O Si O Si O O Si O O O O Si Si O Si O Si O Si O O O Si Si O O Si O O O Si O Si O Si Si Si O O O Si Si O O O Si O O O O O O O Si O O O O O O O O O Hf Hf O O O O O O O O Hf O O O O O O O Hf O O O O O O Hf Hf O O O O Hf O Hf Hf O O O Hf Hf O O O O Hf O O O Hf O Hf O O O Hf Hf Hf O Hf O Hf O Hf Hf Hf Hf O O Hf O O O O O W O W W O Pb O W W O O W O O O O O Pb O O O O O", "tags": "1000001100100110001011011011110010101011100100010011000011100010000010102122111222221221122212122111122111111221111212211121222222222211112211111111111111111111111111111111", "positions_angstrom": [[8.524, 9.326, 9.874], [5.124, 1.172, 6.502], [5.323, 3.706, 8.84], [8.865, 1.651, 6.205], [7.66, 2.62, 6.724], [10.136, 1.412, 7.175], [7.392, 4.056, 14.442], [3.716, 0.358, 10.775], [8.237, 4.099, 6.472], [4.528, 6.225, 8.846], [-0.043, 8.672, 12.395], [8.641, 9.618, 8.332], [7.549, 8.554, 5.481], [3.437, 0.893, 12.302], [3.142, 2.481, 12.146], [0.167, 6.698, 8.866], [8.772, 8.165, 7.63], [3.753, 8.69, 9.307], [2.887, 9.976, 9.693], [9.89, 0.076, 8.054], [9.684, 4.007, 10.672], [4.686, 0.658, 13.313], [0.75, 8.021, 8.07], [9.653, 7.366, 11.818], [1.47, 9.222, 12.125], [2.434, 0.303, 8.366], [7.372, 8.861, 10.899], [8.068, 7.725, 11.823], [2.237, 3.378, 11.149], [3.188, 4.22, 10.142], [5.025, 7.752, 8.891], [9.002, 6.321, 5.662], [6.243, 1.603, 10.437], [10.246, 2.674, 8.204], [8.172, 2.845, 13.701], [6.013, 2.256, 9.037], [7.515, 2.552, 12.25], [3.163, 4.462, 7.443], [10.118, 2.629, 9.88], [1.346, 4.376, 12.076], [7.274, 10.273, 11.758], [3.552, 1.296, 6.122], [1.809, 5.321, 7.141], [2.025, 0.128, 12.75], [9.44, 5.14, 6.69], [1.423, 5.681, 8.694], [2.34, 0.419, 6.756], [10.226, 4.432, 12.179], [8.935, 7.883, 6.022], [7.305, 10.165, 7.608], [1.631, 9.345, 10.526], [9.676, 3.405, 13.328], [4.047, 4.688, 8.835], [1.264, 8.144, 6.521], [5.156, 1.198, 8.14], [0.493, 4.634, 6.42], [6.142, 8.173, 10.064], [7.616, 1.313, 11.24], [9.044, 1.492, 10.428], [9.471, 5.82, 8.168], [0.996, 1.225, 6.351], [10.416, 8.448, 5.617], [9.823, 5.954, 12.603], [2.024, 6.709, 6.274], [6.22, 2.295, 6.012], [6.49, 9.203, 6.56], [7.465, 2.416, 8.328], [5.609, 8.139, 7.415], [10.252, 7.074, 10.345], [2.268, 9.375, 6.234], [1.166, 2.392, 10.372], [5.518, 10.246, 5.825], [3.975, 4.523, 24.937], [2.663, 8.043, 16.978], [6.46, 9.771, 23.17], [7.935, 2.772, 24.556], [6.334, 4.287, 19.528], [2.159, 2.828, 19.391], [2.952, 0.786, 20.484], [1.21, 2.768, 23.171], [3.977, 8.02, 24.934], [6.457, 2.773, 23.174], [9.182, 2.78, 22.969], [3.978, 1.022, 24.934], [2.39, 8.101, 12.945], [5.345, 4.523, 23.464], [3.935, 9.774, 22.977], [8.4, 7.109, 15.699], [4.769, 7.943, 21.196], [1.21, 6.268, 23.173], [1.535, 1.016, 24.984], [9.23, 1.024, 24.923], [7.953, 1.056, 21.142], [0.096, 4.519, 23.456], [0.114, 1.22, 21.219], [6.789, 8.023, 24.985], [1.534, 4.516, 24.986], [5.105, 4.615, 21.274], [0.225, 7.848, 17.761], [5.197, 1.203, 21.422], [1.06, 4.558, 19.702], [0.099, 8.018, 23.454], [3.931, 6.274, 22.978], [4.878, 3.02, 19.205], [-0.201, 4.52, 21.363], [9.99, 6.056, 19.313], [6.028, 0.66, 14.793], [9.347, 9.238, 19.352], [6.133, 7.807, 19.208], [0.1, 1.018, 23.453], [6.79, 1.021, 24.984], [4.234, 9.178, 18.825], [6.394, 9.689, 20.005], [8.253, 9.639, 20.973], [3.759, 2.72, 20.746], [1.535, 8.02, 24.984], [5.18, 7.467, 17.052], [6.459, 6.271, 23.174], [1.212, 9.769, 23.168], [8.686, 6.108, 20.876], [1.812, 5.258, 17.89], [7.713, 4.332, 21.08], [9.228, 4.524, 24.93], [8.975, 2.681, 20.917], [9.23, 8.02, 24.925], [7.936, 6.27, 24.558], [3.93, 2.777, 22.979], [9.182, 6.273, 22.969], [6.788, 4.521, 24.987], [2.68, 2.768, 24.563], [7.936, 9.77, 24.554], [5.347, 1.021, 23.463], [9.186, 9.772, 22.969], [2.682, 9.768, 24.56], [10.161, 7.865, 21.289], [3.472, 6.127, 17.3], [2.555, 4.512, 21.075], [3.687, 6.163, 20.935], [2.682, 6.268, 24.563], [5.348, 8.022, 23.462], [4.473, 10.002, 20.79], [7.87, 1.408, 14.396], [7.228, 6.1, 19.253], [1.153, 1.125, 19.508], [2.477, 0.457, 17.644], [7.293, 8.399, 17.574], [1.451, 9.475, 19.652], [7.755, 2.804, 19.07], [7.771, 1.023, 16.979], [3.61, 9.737, 17.179], [3.019, 6.378, 15.161], [2.313, 7.962, 14.82], [5.963, 4.253, 15.726], [3.149, 9.566, 15.212], [9.33, 9.481, 16.829], [7.48, 7.741, 21.048], [0.456, 8.021, 19.551], [6.719, 7.638, 15.906], [4.578, 6.089, 19.09], [5.053, 0.101, 16.544], [8.897, 2.159, 17.727], [6.774, 4.357, 17.263], [-0.297, 2.966, 19.233], [6.554, 9.096, 14.867], [4.285, 4.575, 16.343], [9.312, 3.319, 16.501], [10.212, 5.807, 16.651], [6.034, 6.103, 15.078], [5.547, 2.52, 15.387], [10.279, 0.908, 17.89], [1.913, 6.878, 20.064], [0.607, 7.892, 15.121]]}, "run_times": ["melt and quench of 2 cells with the learned potential PET-MAD, 64 runs (172 atoms): 2,232 to 5,396 s each on 4 vCPUs (AMD EPYC, Intel Xeon).", "r²SCAN relaxation, 128 runs (172 atoms): 120 to 1,000 s each on 16 vCPUs (AMD EPYC, Intel Xeon).", "HSE06 single point, 4 runs (172 atoms): 479 to 562 s each on 16 vCPUs (AMD EPYC)."]}